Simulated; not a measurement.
{"material": "ZrO2 with Dy on 6.25% of the cation sites and compensating vacancies on 1.56% of the O sites, stress-free", "series": ["ZrO2 with 2 X on cation sites and 1 anion vacancy, in a cell of 32 formula units, stress-free: the element X changes", "Fluorite oxides with 2 Dy on cation sites and 1 anion vacancy, in a cell of 32 formula units, stress-free: the host changes", "ZrO2 with 2n Dy on cation sites and n anion vacancies, in a cell of 32 formula units, stress-free: the number n changes"], "method": "Plane-wave PAW DFT in our DFT code, with static nuclei, in a neutral periodic cell of 32 formula units, Zr30Dy2O63. Structures were searched with the learned potential PET-MAD, which also proposed the steps, and relaxed on r²SCAN+rVV10's forces at the k-point (¼, ¼, ¼). Values in r²SCAN, PBEsol and LDA are each relaxed again in that functional, on its own lattice, and HSE06's are single points on the r²SCAN+rVV10 structures. Energies, gaps and charges are taken on four k-points that include Γ, after a search for lower electronic states, which also tries spin in the main method, and in the others if the gap is narrow. A gap is between the last filled and the first empty level there, a defect's included. The smooth cutoff is centred at 570 eV, or 510 eV in HSE06. The cell's edges are free and its angles held. The polar phase's long axis is a, its polar and spacer layers alternate along b, and its polar axis is c. Space groups are those of the pure oxides. The starting state was tested for a plateau by relaxing its atoms further, towards 0.001 eV/Å, and then its cell if they moved, and any fall of over 0.5 meV per formula unit was kept. The reversed states and any minimum on a route weren't tested so. The cations are in one fixed quasi-random arrangement. The 4f shell of Dy is held in the core. Coordinations are Hoppe's effective ones, with their weighted bond lengths. The dopants' and vacancies' sites aren't searched again in the reversed state, so it can differ in energy. Uniform reversal is a climbing elastic band on which the rows of anions along c are held in step, as is the ions' net shift along a and b. The atoms are otherwise free. A barrier is its top over the starting state. That top wasn't tested for a second unstable direction, so a lower way may lie beside it. The polarisation is half the charge that a reversal moves along c, by Berry phases. Those phases, and the images' and the reversed state's energies, are at (¼, ¼, ¼). The steepest slope is the field along c at which the band's own path would run downhill throughout. Nothing is relaxed in a field, so it only estimates the intrinsic coercive field. Real films switch by nuclei and moving walls, at lower fields. The free path holds no atoms, and its barrier depends on the cell's size. It was searched with PET-MAD, on which its way between the saddles rests. The other methods have only the saddle that is highest in the main one.", "known_errors": ["The checks against measurements give mean differences, for r²SCAN+rVV10 unless another method is named. Our marks were set beforehand. A value's is in brackets, and changes between compositions or stresses have to be within 50% of their size, with 80% going the right way.", "The polarisation by the tetragonal route, against spontaneous ones inferred from Y-doped HfO2 films: 12% off on 3 values (mark 20%). This met our marks.", "That polarisation, against √3 times the remanent one of (111) HfO2 films with Ce, Y or Zr: 2.1 times as large on 5 values (mark 20%); the changes are 46% off; 2 of 2 go the right way. This missed our marks. A remanent value counts only the part of a film that is polar and switches.", "The steepest slope of a uniform reversal's energy against its polarisation, on the route where it's least, against the coercive fields along c of (111) HfO2 films with Ce, Y or Zr: 7.7 times as large on 5 values (mark 50%). This missed our marks. Films switch by nuclei and moving walls.", "Barriers have no measured values. Other dopants weren't checked, nor the effects of vacancies or strain.", "VASP's r²SCAN+rVV10 differs by 4% on 22 barriers (of 74 meV per formula unit on average).", "In undoped crystals, on 24 barriers (of 106 meV per formula unit on average), the differences from the RPA are 5% for r²SCAN+rVV10, 7% for r²SCAN, 5% for PBEsol, 9% for LDA and 12% for HSE06.", "The free path is searched twice, the second time harder, and the lower sound one is kept. ", "Our DFT code warns that the Berry phases' mesh is coarse, but 2×2×4 k-points changed 15 polarisations by 0.3% at most.", "Another quasi-random arrangement of the dopants changed 48 uniform barriers by 11% on average, and 37 meV per formula unit at most."], "starting_state": {"r²SCAN+rVV10": {"a_b_c_A": [5.283, 5.077, 5.112], "volume_per_cation_site_A3": 34.28, "by_element": {"Dy": {"coordination": 6.4, "bond_A": 2.273, "bader_charge_e": 2.19}, "Zr": {"coordination": 6.6, "bond_A": 2.144, "bader_charge_e": 2.69}, "O": {"coordination": 3.4, "bond_A": 2.148, "bader_charge_e": -1.35}}, "mean_anion_shifts_from_fluorite_A": {"tetragonal_along_a": 0.346, "polar_along_c": 0.27, "antipolar_along_c": 0.263}}, "gap_eV": {"r²SCAN+rVV10": 3.72, "HSE06": 4.82}}, "uniform_reversal": {"by the tetragonal structure": {"motion": "The threefold oxygens go back through their fluorite sites, and the same layers end polar.", "barrier_meV_per_formula_unit": {"r²SCAN+rVV10": 31.6, "r²SCAN": 31.5, "PBEsol": 30.8, "HSE06": 31.6}, "polarisation_uC_per_cm2": {"r²SCAN+rVV10": 48.0, "r²SCAN": 46.2, "PBEsol": 48.8, "LDA": 50.3}, "steepest_slope_as_a_field_there_and_back_MV_per_cm": {"r²SCAN+rVV10": [7.5, 5.4], "r²SCAN": [7.4, 5.5], "PBEsol": [7.4, 5.6], "LDA": [8.5, 7.9]}, "reversed_state's_energy_meV_per_formula_unit": {"r²SCAN+rVV10": 15.6, "r²SCAN": 15.3, "PBEsol": 14.2, "LDA": 13.8}, "r²SCAN+rVV10": {"tetragonal_minimum": "yes", "anions'_mean_travel_against_the_cations_A": 0.529, "effective_charge_of_an_anion_over_that_travel_e": -1.97, "images": {"charge_switched_uC_per_cm2": [0.0, 6.2, 12.5, 18.5, 23.6, 35.3, 46.8, 57.9, 67.1, 74.9, 82.8, 89.6, 96.0], "energy_meV_per_formula_unit": [0.0, 4.7, 14.5, 22.1, 24.3, 16.2, 8.4, 15.8, 27.1, 31.6, 27.3, 19.5, 15.6], "largest_force_left_eV_per_A": 0.07}}, "top": {"r²SCAN+rVV10": {"a_b_c_A": [5.247, 5.107, 5.116], "volume_per_cation_site_A3": 34.27, "by_element": {"Dy": {"coordination": 6.8, "bond_A": 2.278, "bader_charge_e": 2.2}, "Zr": {"coordination": 6.4, "bond_A": 2.14, "bader_charge_e": 2.69}, "O": {"coordination": 3.3, "bond_A": 2.147, "bader_charge_e": -1.35}}, "mean_anion_shifts_from_fluorite_A": {"tetragonal_along_a": 0.293, "polar_along_c": -0.136, "antipolar_along_c": -0.109}}, "gap_eV": {"r²SCAN+rVV10": 4.03, "HSE06": 5.13}}}, "with the layers changing roles": {"motion": "The spacer layers turn polar as the polar ones turn into spacers. Halfway is the Pbcn structure, or the tetragonal one where the antipolar shift vanishes.", "barrier_meV_per_formula_unit": {"r²SCAN+rVV10": 32.9, "r²SCAN": 32.4, "PBEsol": 32.5, "HSE06": 32.6}, "polarisation_uC_per_cm2": {"r²SCAN+rVV10": 47.4, "r²SCAN": 45.5, "PBEsol": 48.2, "LDA": 49.8}, "steepest_slope_as_a_field_there_and_back_MV_per_cm": {"r²SCAN+rVV10": [7.4, 5.6], "r²SCAN": [7.1, 5.5], "PBEsol": [7.8, 5.6], "LDA": [8.7, 7.1]}, "reversed_state's_energy_meV_per_formula_unit": {"r²SCAN+rVV10": 16.4, "r²SCAN": 15.7, "PBEsol": 16.5, "LDA": 17.5}, "antipolar_shift_near_halfway_A": {"r²SCAN+rVV10": 0.03, "r²SCAN": 0.02, "PBEsol": 0.02, "LDA": 0.02}, "r²SCAN+rVV10": {"anions'_mean_travel_against_the_cations_A": 0.523, "effective_charge_of_an_anion_over_that_travel_e": -1.97, "images": {"charge_switched_uC_per_cm2": [0.0, 4.4, 8.9, 13.5, 18.1, 22.9, 28.6, 34.7, 41.4, 51.9, 59.3, 65.6, 73.3, 76.3, 81.4, 85.9, 90.4, 94.9], "energy_meV_per_formula_unit": [0.0, 2.4, 8.2, 15.5, 21.8, 25.3, 25.1, 21.0, 15.4, 15.2, 21.3, 28.5, 32.9, 32.5, 28.8, 23.4, 18.6, 16.4], "largest_force_left_eV_per_A": 0.08}}, "top": {"r²SCAN+rVV10": {"a_b_c_A": [5.251, 5.11, 5.113], "volume_per_cation_site_A3": 34.29, "by_element": {"Dy": {"coordination": 6.8, "bond_A": 2.283, "bader_charge_e": 2.2}, "Zr": {"coordination": 6.3, "bond_A": 2.138, "bader_charge_e": 2.69}, "O": {"coordination": 3.2, "bond_A": 2.145, "bader_charge_e": -1.35}}, "mean_anion_shifts_from_fluorite_A": {"tetragonal_along_a": 0.294, "polar_along_c": -0.127, "antipolar_along_c": 0.116}}, "gap_eV": {"r²SCAN+rVV10": 4.0, "HSE06": 5.1}}}, "across the cation planes": {"motion": "The threefold oxygens go on through a plane of cations, by the Pbcm structure. That moves charge the opposite way to the other two routes.", "barrier_meV_per_formula_unit": {"r²SCAN+rVV10": 131.4, "r²SCAN": 143.1, "PBEsol": 134.9, "LDA": 132.8, "HSE06": 162.8}, "polarisation_uC_per_cm2": {"r²SCAN+rVV10": 66.5, "r²SCAN": 67.7, "PBEsol": 66.3, "LDA": 66.6}, "steepest_slope_as_a_field_there_and_back_MV_per_cm": {"r²SCAN+rVV10": [15.2, 13.9], "r²SCAN": [15.8, 14.9], "PBEsol": [15.5, 14.6], "LDA": [16.0, 14.7]}, "reversed_state's_energy_meV_per_formula_unit": {"r²SCAN+rVV10": 2.6, "r²SCAN": 2.8, "PBEsol": 2.5, "LDA": 2.3}, "r²SCAN+rVV10": {"anions'_mean_travel_against_the_cations_A": 0.718, "effective_charge_of_an_anion_over_that_travel_e": -2.01, "images": {"charge_switched_uC_per_cm2": [0.0, 8.2, 18.3, 31.5, 48.0, 66.5, 84.3, 100.5, 114.2, 124.8, 132.9], "energy_meV_per_formula_unit": [0.0, 7.3, 33.3, 75.2, 114.3, 131.3, 114.7, 74.7, 34.1, 9.6, 2.6], "largest_force_left_eV_per_A": 0.07}}, "top": {"r²SCAN+rVV10": {"a_b_c_A": [5.315, 5.022, 5.018], "volume_per_cation_site_A3": 33.48, "by_element": {"Dy": {"coordination": 6.3, "bond_A": 2.286, "bader_charge_e": 2.19}, "Zr": {"coordination": 6.1, "bond_A": 2.126, "bader_charge_e": 2.67}, "O": {"coordination": 3.1, "bond_A": 2.12, "bader_charge_e": -1.34}}, "mean_anion_shifts_from_fluorite_A": {"tetragonal_along_a": 0.359, "polar_along_c": 0.618, "antipolar_along_c": 0.618}}, "gap_eV": {"r²SCAN+rVV10": 3.61, "HSE06": 4.64}}}}, "easiest_uniform_route": {"r²SCAN+rVV10": "by the tetragonal structure or with the layers changing roles (within 2 meV)", "r²SCAN": "by the tetragonal structure or with the layers changing roles (within 2 meV)", "PBEsol": "by the tetragonal structure or with the layers changing roles (within 2 meV)", "HSE06": "by the tetragonal structure or with the layers changing roles (within 2 meV)"}, "lowest_free_path_found": {"search": "PET-MAD relaxed 14 paths, towards 3 reversed states. The one that was kept, by its r²SCAN+rVV10 top, began as the route by the tetragonal structure, taken as a moving front. It has 2 high summits in PET-MAD, of which r²SCAN+rVV10 refined 1.", "barrier_meV_per_formula_unit": {"r²SCAN+rVV10": 28.1, "r²SCAN": 28.3, "PBEsol": 27.4, "LDA": 23.1, "HSE06": 28.2}, "r²SCAN+rVV10": {"barrier_eV_per_cell": 0.9, "barrier_over_the_lowest_uniform_one": 0.89, "rows_of_oxygen_at_the_top": {"under a fifth of the way": 0, "on their way": 6, "over four fifths of the way": 2}}, "top": {"r²SCAN+rVV10": {"a_b_c_A": [5.246, 5.105, 5.117], "volume_per_cation_site_A3": 34.26, "by_element": {"Dy": {"coordination": 6.8, "bond_A": 2.282, "bader_charge_e": 2.2}, "Zr": {"coordination": 6.4, "bond_A": 2.14, "bader_charge_e": 2.69}, "O": {"coordination": 3.3, "bond_A": 2.148, "bader_charge_e": -1.35}}, "mean_anion_shifts_from_fluorite_A": {"tetragonal_along_a": 0.295, "polar_along_c": -0.144, "antipolar_along_c": -0.116}}, "gap_eV": {"r²SCAN+rVV10": 4.11, "HSE06": 5.21}}}, "changes": {"from": "ZrO2, stress-free", "the barrier to uniform reversal by the tetragonal structure, in meV per formula unit": {"r²SCAN+rVV10": -10.6, "r²SCAN": -9.3, "PBEsol": -10.7, "HSE06": -9.5, "methods_agree_on_the_sign": "yes"}, "the barrier to uniform reversal with the layers changing roles, in meV per formula unit": "Not compared, as the two cases' bands pass by different structures halfway.", "the barrier to uniform reversal across the cation planes, in meV per formula unit": {"r²SCAN+rVV10": 2.3, "r²SCAN": 0.7, "PBEsol": 0.1, "LDA": 2.1, "HSE06": -1.0, "methods_agree_on_the_sign": "too close to tell"}, "the barrier on the lowest free path found, in meV per formula unit": {"r²SCAN+rVV10": -14.1, "r²SCAN": -12.5, "PBEsol": -14.2, "LDA": -15.2, "HSE06": -12.7, "methods_agree_on_the_sign": "yes", "note": "The two paths differ in kind, as only one has its rows in step at its top."}, "the polarisation that reverses by the tetragonal structure, in μC/cm²": {"r²SCAN+rVV10": -5.7, "r²SCAN": -5.5, "PBEsol": -5.7, "LDA": -6.1, "methods_agree_on_the_sign": "yes"}, "the polarisation that reverses across the cation planes, in μC/cm²": {"r²SCAN+rVV10": 0.0, "r²SCAN": -0.1, "PBEsol": 0.1, "LDA": 0.5, "methods_agree_on_the_sign": "too close to tell"}}, "r²SCAN+rVV10_structure_at_the_top_by_the_tetragonal_structure": {"cell_A": [[10.494, 0.0, 0.0], [0.0, 10.214, 0.0], [0.0, 0.0, 10.231]], "fractional_positions": {"Dy": "0.9903 0.0059 0.0253; 0.2507 0.5070 0.2794", "Zr": "0.9903 0.0062 0.5292; 0.0154 0.2451 0.2783; 0.0024 0.2540 0.7755; 0.9942 0.5087 0.0292; 0.9910 0.5038 0.5250; 0.0120 0.7508 0.2742; 0.0060 0.7461 0.7769; 0.2561 0.0024 0.2753; 0.2555 0.0010 0.7723; 0.2353 0.2370 0.0101; 0.2407 0.2437 0.5294; 0.2564 0.5070 0.7792; 0.2420 0.7514 0.0244; 0.2402 0.7421 0.5280; 0.4922 0.0045 0.0255; 0.4892 0.0039 0.5261; 0.5130 0.2401 0.2835; 0.5013 0.2501 0.7789; 0.5110 0.5113 0.0152; 0.4921 0.5049 0.5248; 0.5102 0.7421 0.2762; 0.5037 0.7518 0.7724; 0.7638 0.0078 0.2824; 0.7565 0.0072 0.7764; 0.7370 0.2467 0.0321; 0.7405 0.2443 0.5321; 0.7620 0.5051 0.2776; 0.7600 0.5087 0.7774; 0.7421 0.7548 0.0254; 0.7416 0.7456 0.5250", "O": "0.1453 0.1240 0.1500; 0.1071 0.1084 0.3959; 0.1418 0.1117 0.6452; 0.1117 0.1277 0.8924; 0.1102 0.3700 0.1311; 0.1595 0.3503 0.3879; 0.0829 0.3576 0.6267; 0.1571 0.3658 0.8764; 0.1410 0.6250 0.1386; 0.1047 0.6193 0.4008; 0.1437 0.6107 0.6477; 0.1072 0.6184 0.8951; 0.0984 0.8633 0.1378; 0.1736 0.8561 0.3780; 0.0829 0.8563 0.6256; 0.1577 0.8633 0.8783; 0.3912 0.1549 0.1432; 0.3575 0.1334 0.4011; 0.3928 0.1316 0.6520; 0.3544 0.1252 0.8958; 0.4180 0.3891 0.3709; 0.3375 0.3861 0.6346; 0.3987 0.3779 0.9075; 0.3997 0.6166 0.1464; 0.3652 0.6438 0.4065; 0.3936 0.6295 0.6530; 0.3597 0.6319 0.8993; 0.3372 0.8987 0.1203; 0.4231 0.8992 0.3653; 0.3364 0.8876 0.6247; 0.4082 0.8884 0.8752; 0.6402 0.1113 0.1516; 0.6122 0.1105 0.4042; 0.6389 0.1179 0.6532; 0.6006 0.1292 0.9030; 0.5742 0.3608 0.1319; 0.6712 0.3534 0.3767; 0.5834 0.3593 0.6305; 0.6541 0.3768 0.8870; 0.6514 0.6159 0.1428; 0.6086 0.6086 0.3938; 0.6435 0.6141 0.6440; 0.6105 0.6282 0.8914; 0.5784 0.8527 0.1216; 0.6693 0.8521 0.3705; 0.5838 0.8585 0.6246; 0.6545 0.8745 0.8832; 0.8848 0.1477 0.1561; 0.8606 0.1386 0.4051; 0.8921 0.1364 0.6512; 0.8479 0.1437 0.8964; 0.8356 0.3983 0.1189; 0.9196 0.3978 0.3680; 0.8348 0.3925 0.6265; 0.9130 0.3984 0.8739; 0.8977 0.6367 0.1517; 0.8563 0.6354 0.4013; 0.8932 0.6361 0.6497; 0.8569 0.6364 0.9020; 0.8315 0.8914 0.1307; 0.9210 0.8978 0.3715; 0.8283 0.8996 0.6152; 0.9026 0.8878 0.8637"}}, "run_times": ["tighter r²SCAN+rVV10 relaxations of the phases in our DFT code, 12 runs (95 atoms): 38 to 237 s each on 8 vCPUs (AMD EPYC, Intel Xeon).", "one route's r²SCAN+rVV10 relaxations and elastic bands in our DFT code, with starts and steps from PET-MAD, 3 runs (95 atoms): 958 to 1,245 s each on 8 vCPUs (AMD EPYC).", "a search for paths with PET-MAD, and its r²SCAN+rVV10 saddles in our DFT code, 2 runs (95 atoms): 955 to 1,429 s each on 16 vCPUs (AMD EPYC).", "r²SCAN+rVV10 single points in our DFT code, with a search for lower electronic states and Bader charges (95 atoms): 698 s on 16 vCPUs (AMD EPYC).", "the phases, bands and saddle relaxed again in r²SCAN, in our DFT code, with steps from PET-MAD (95 atoms): 2,118 s on 8 vCPUs (AMD EPYC).", "tighter r²SCAN relaxations of the phases in our DFT code (95 atoms): 391 s on 8 vCPUs (Intel Xeon).", "r²SCAN single points in our DFT code, with a search for lower electronic states (95 atoms): 406 s on 16 vCPUs (Intel Xeon).", "the phases, bands and saddle relaxed again in PBEsol, in our DFT code, with steps from PET-MAD (95 atoms): 1,044 s on 8 vCPUs (AMD EPYC).", "tighter PBEsol relaxations of the phases in our DFT code (95 atoms): 246 s on 8 vCPUs (Intel Xeon).", "PBEsol single points in our DFT code, with a search for lower electronic states (95 atoms): 213 s on 16 vCPUs (AMD EPYC).", "the phases, bands and saddle relaxed again in LDA, in our DFT code, with steps from PET-MAD (95 atoms): 1,649 s on 8 vCPUs (AMD EPYC).", "tighter LDA relaxations of the phases in our DFT code (95 atoms): 144 s on 8 vCPUs (AMD EPYC).", "LDA single points in our DFT code, with a search for lower electronic states (95 atoms): 210 s on 16 vCPUs (AMD EPYC).", "HSE06 single points in our DFT code, with a search for lower electronic states (95 atoms): 63 s on one H200.", "r²SCAN+rVV10 single points in our DFT code, with a search for lower electronic states and Berry phases (95 atoms): 1,368 s on 16 vCPUs (AMD EPYC).", "r²SCAN single points in our DFT code, with a search for lower electronic states and Berry phases (95 atoms): 1,066 s on 16 vCPUs (AMD EPYC).", "PBEsol single points in our DFT code, with a search for lower electronic states and Berry phases (95 atoms): 705 s on 16 vCPUs (AMD EPYC).", "LDA single points in our DFT code, with a search for lower electronic states and Berry phases (95 atoms): 723 s on 16 vCPUs (AMD EPYC).", "r²SCAN+rVV10 single points in our DFT code, with a search for lower electronic states, 2 runs (95 atoms): 84 to 114 s each on 16 vCPUs (AMD EPYC)."]}